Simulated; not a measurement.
{"formula": "AgBO2", "space_group": "C2/m", "property": "orbital make-up of the electronic states", "method": {"name": "r²SCAN, with Löwdin's projections of the states", "program": "our DFT code", "known_error": "In our tests on 61 crystals, our DFT code and VASP agreed within 0.05 eV on a centre and 1 point on a share nine times in ten, but another choice of orbitals often changes a share by 10 to 60% of itself, and typically moves a centre by 0.1 eV, or by 0.3 for an early metal's d and 0.7 for a metal's p."}, "notes": ["Our DFT code projects the states on free atoms' orbitals, made orthogonal by Löwdin's method, and our own script averages over energy, so counts and shares are approximate.", "A shell's centre is the mean energy of the middle 80% of its filled states, over all its element's atoms, and its marks are the means around their 10% and 90% points. Its count includes its share of the bonds, so a formally empty shell has one too.", "What a shell has below the lowest energy that is counted, as in the 2s bands of N, O and F, is left out, so its count can be short.", "Energies are from the valence-band top, and states are counted down to −12 eV. A shell may have gaps between its marks, so its centre is a mean and needn't be a level. Weight in a distant band can pull a mark far out, and the centre too.", "The shares of the highest filled and the lowest empty state are means over any states that are degenerate with them. Those within 0.3 eV can differ, since a flatter band nearby can outweigh that state.", "The remaining notes are on the crystal's structure and ground state.", "r²SCAN puts Cu's and Ag's filled d levels too high, so such a compound's gap is typically 0.8 to 1.5 eV too narrow, and can close."], "caution": "Some of these results are doubtful; see the notes after them.", "values": {"filled_shells": {"Ag 4d": {"electrons_per_atom": 9.8, "centre_eV": -2.42, "lower_mark_eV": -3.9, "upper_mark_eV": -1.1}, "B 2p": {"electrons_per_atom": 1.0, "centre_eV": -6.37, "lower_mark_eV": -7.7, "upper_mark_eV": -3.2}, "O 2p": {"electrons_per_atom": 4.9, "centre_eV": -4.64, "lower_mark_eV": -7.9, "upper_mark_eV": -1.5}}, "shares_within_0.3_eV_of_the_valence_band_top_percent": {"Ag 4d": 53, "O 2p": 41, "B 2p": 1, "the rest": 5}, "shares_within_0.3_eV_of_the_conduction_band_bottom_percent": {"Ag 4d": 16, "O 2p": 13, "B 2p": 1, "the rest": 70}, "shares_of_the_highest_filled_state_percent": {"Ag 4d": 50, "O 2p": 46, "the rest": 4}, "shares_of_the_lowest_empty_state_percent": {"Ag 4d": 18, "O 2p": 10, "the rest": 72}}, "structure": {"cell": {"a": 10.089, "b": 4.033, "c": 5.128, "beta": 109.94}, "sites": [["Ag", "4i", 0.1898, 0, 0.6272], ["B", "4g", 0, 0.2514, 0], ["O", "4i", 0.0215, 0, 0.2206], ["O", "4i", 0.3886, 0, 0.968]], "relaxed_in": "r²SCAN", "starting_structure": "a calculated one from the Alexandria database"}, "ground_state": {"method": "r²SCAN", "program": "our DFT code", "energy_above_hull_meV_per_atom": 76, "magnetic_order": "none"}, "notes_on_the_results": {"notes": ["The rest of the states lies in shells that aren't named, such as most elements' outer s, or in no orbital, as between the atoms. At the conduction-band bottom it is so large that the named shells are a poor description. Most metals' empty p shells aren't projected on, so their neighbours' counts and shares take in part of that weight.", "The remaining notes are on the crystal's structure and ground state.", "Another structure of this formula, one from the Materials Project in space group Pbcn, lies 76 meV per atom below the crystal."]}, "run_times": {"this_property": ["Our DFT code, r²SCAN single point with density of states (8 atoms, 245 k-points, 2,700-point k-mesh for the density of states): 16 s on 16 vCPUs (AMD EPYC)."]}}